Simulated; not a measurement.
{"series": "A radical breaks one of a surface atom's bonds (the etchant: H; the surface: Ge(111), with one H on each top Ge atom; the site: 1; the bond: to *Ge (a back bond); the atom's bonds to the solid: 1; the atom that the radical attacks: the reacting one; the added atom: Si)", "what_changes": "the atom's end groups", "about": "These values are gathered from the members' own records, and the series may have further members that aren't given here. A pair of members is compared in the methods that have both. The methods disagree on it if two put it in opposite orders, each by more than any stated margin, and it's otherwise too close to tell if one is within that margin. Signs are counted likewise. A percentage is null where the mean size is within the margin. Agreement between methods doesn't show that they're right.", "quantities": [{"quantity": "the largest rise on the whole way from the reactants to the products, any desorption included, in eV", "methods_and_checks": ["Plane-wave PAW DFT on slabs in VASP 6.6.1, with no zero-point terms. A learned potential proposed the structures, r²SCAN+rVV10 converged them, and any other method is a single point on those. For five abstractions of H from silanes and germane by H or Br atoms in the gas, whose measured activation energies are 0.03 to 0.22 eV, r²SCAN+rVV10 and HSE06-D3(BJ) gave no barrier, and CCSD(T) on r²SCAN+rVV10's paths was 67% too low, so all missed our mark. The highest step of one atom's removal didn't predict the measured activation energies of eight whole etches of Si and SiO₂, and missed our mark. Three of those, all by halogens or their atoms, had a stage for which no path to a stable product was found, and the other five were off by 0.8 eV on average (about 80%). These checks, and any counts of repeated searches, are from calculations in our DFT code, another code. The quickest 26 of 28 steps that were searched afresh in both codes had the same sort of outcome, though in one a search found only a part of the path. Their r²SCAN+rVV10 barriers and other energies differed by a mean 0.018 eV (under 2%), and by at most 0.05 eV but for two reaction energies (0.13 and 0.28 eV), whose searches probably found different products. The other 2 weren't compared. RPBE has no dispersion term, so can put a state that dispersion binds, as it does a large adsorbed molecule, far too high. The methods' agreement is therefore also counted without it. A value “on a cluster” is a hybrid's on the slab, corrected to the named method on a cluster that is cut from it, and so isn't independent of that hybrid's."], "members": [{"member": "HF₂", "note": "No saddle was found. Its own record lists a doubt. Its path was found by leading the etchant in along one line, and a free one may react elsewhere first.", "r²SCAN+rVV10": 0.2, "HSE06-D3(BJ)": 0.28, "rev-vdW-DF2": 0.18, "RPBE": 0.0, "ωB97M-V on a cluster": 0.24}, {"member": "H₂F", "note": "A path with no barrier was found. The rise from the adsorbed complex is unknown."}, {"member": "I₃", "note": "Its own record lists a doubt. One of its states has no gap, and so no true spin state. Its saddle comes after the etchant has bound, which it did with no barrier. Its path was found by leading the etchant in along one line, and a free one may react elsewhere first.", "r²SCAN+rVV10": 0.42, "HSE06-D3(BJ)": 0.71, "rev-vdW-DF2": 0.47, "RPBE": 0.08}], "agreement": {"margin": 0.03, "all methods but RPBE and ωB97M-V on a cluster": {"on_each_member's_sign": {"agree": 2, "disagree": 0}, "on_each_pair's_order": {"agree": 1, "disagree": 0}}, "all methods": {"on_each_member's_sign": {"agree": 1, "disagree": 0, "too_close_to_tell": 1}, "on_each_pair's_order": {"agree": 1, "disagree": 0}}, "HSE06-D3(BJ) against r²SCAN+rVV10": {"on_each_member's_sign": {"agree": 2, "disagree": 0}, "on_each_pair's_order": {"agree": 1, "disagree": 0}, "mean_difference": 0.185, "mean_absolute_difference_as_percent_of_the_mean_size": 59.7, "mean_absolute_difference_in_changes_between_members_as_percent_of_their_mean_size": 95.5}, "rev-vdW-DF2 against r²SCAN+rVV10": {"on_each_member's_sign": {"agree": 2, "disagree": 0}, "on_each_pair's_order": {"agree": 1, "disagree": 0}, "mean_difference": 0.015, "mean_absolute_difference_as_percent_of_the_mean_size": 11.3, "mean_absolute_difference_in_changes_between_members_as_percent_of_their_mean_size": 31.8}, "RPBE against r²SCAN+rVV10": {"on_each_member's_sign": {"agree": 1, "disagree": 0, "too_close_to_tell": 1}, "on_each_pair's_order": {"agree": 1, "disagree": 0}, "mean_difference": -0.27, "mean_absolute_difference_as_percent_of_the_mean_size": 87.1, "mean_absolute_difference_in_changes_between_members_as_percent_of_their_mean_size": 63.6}}}, {"quantity": "the reaction energy, in eV", "methods_and_checks": ["Plane-wave PAW DFT on slabs in VASP 6.6.1, with no zero-point terms. A learned potential proposed the structures, r²SCAN+rVV10 converged them, and any other method is a single point on those. For five abstractions of H from silanes and germane by H or Br atoms in the gas, whose measured activation energies are 0.03 to 0.22 eV, r²SCAN+rVV10 and HSE06-D3(BJ) gave no barrier, and CCSD(T) on r²SCAN+rVV10's paths was 67% too low, so all missed our mark. The highest step of one atom's removal didn't predict the measured activation energies of eight whole etches of Si and SiO₂, and missed our mark. Three of those, all by halogens or their atoms, had a stage for which no path to a stable product was found, and the other five were off by 0.8 eV on average (about 80%). These checks, and any counts of repeated searches, are from calculations in our DFT code, another code. The quickest 26 of 28 steps that were searched afresh in both codes had the same sort of outcome, though in one a search found only a part of the path. Their r²SCAN+rVV10 barriers and other energies differed by a mean 0.018 eV (under 2%), and by at most 0.05 eV but for two reaction energies (0.13 and 0.28 eV), whose searches probably found different products. The other 2 weren't compared. RPBE has no dispersion term, so can put a state that dispersion binds, as it does a large adsorbed molecule, far too high. The methods' agreement is therefore also counted without it. A value “on a cluster” is a hybrid's on the slab, corrected to the named method on a cluster that is cut from it, and so isn't independent of that hybrid's."], "members": [{"member": "HF₂", "note": "Its own record lists a doubt.", "r²SCAN+rVV10": -1.25, "HSE06-D3(BJ)": -1.07, "rev-vdW-DF2": -1.38, "RPBE": -1.65, "ωB97M-V on a cluster": -1.23}, {"member": "H₂F", "note": "Its own record lists a doubt.", "r²SCAN+rVV10": -1.22, "CCSD(T) on a cluster": -1.18, "HSE06-D3(BJ)": -1.03, "rev-vdW-DF2": -1.34, "RPBE": -1.58, "ωB97M-V on a cluster": -1.2}, {"member": "I₃", "note": "Its own record lists a doubt. One of its states has no gap, and so no true spin state.", "r²SCAN+rVV10": -0.94, "HSE06-D3(BJ)": -0.41, "rev-vdW-DF2": -0.95, "RPBE": -1.94, "ωB97M-V on a cluster": -0.67}], "agreement": {"margin": 0.03, "all methods but RPBE and ωB97M-V on a cluster and CCSD(T) on a cluster": {"on_each_member's_sign": {"agree": 3, "disagree": 0}, "on_each_pair's_order": {"agree": 2, "disagree": 0, "too_close_to_tell": 1}}, "all methods": {"on_each_member's_sign": {"agree": 3, "disagree": 0}, "on_each_pair's_order": {"agree": 0, "disagree": 2, "too_close_to_tell": 1}}, "HSE06-D3(BJ) against r²SCAN+rVV10": {"on_each_member's_sign": {"agree": 3, "disagree": 0}, "on_each_pair's_order": {"agree": 2, "disagree": 0, "too_close_to_tell": 1}, "mean_difference": 0.3, "mean_absolute_difference_as_percent_of_the_mean_size": 26.4, "mean_absolute_difference_in_changes_between_members_as_percent_of_their_mean_size": 112.9}, "rev-vdW-DF2 against r²SCAN+rVV10": {"on_each_member's_sign": {"agree": 3, "disagree": 0}, "on_each_pair's_order": {"agree": 2, "disagree": 0, "too_close_to_tell": 1}, "mean_difference": -0.0867, "mean_absolute_difference_as_percent_of_the_mean_size": 7.6, "mean_absolute_difference_in_changes_between_members_as_percent_of_their_mean_size": 38.7}, "RPBE against r²SCAN+rVV10": {"on_each_member's_sign": {"agree": 3, "disagree": 0}, "on_each_pair's_order": {"agree": 0, "disagree": 2, "too_close_to_tell": 1}, "mean_difference": -0.587, "mean_absolute_difference_as_percent_of_the_mean_size": 51.6, "mean_absolute_difference_in_changes_between_members_as_percent_of_their_mean_size": 206.5}, "ωB97M-V on a cluster against r²SCAN+rVV10": {"on_each_member's_sign": {"agree": 3, "disagree": 0}, "on_each_pair's_order": {"agree": 2, "disagree": 0, "too_close_to_tell": 1}, "mean_difference": 0.103, "mean_absolute_difference_as_percent_of_the_mean_size": 9.1, "mean_absolute_difference_in_changes_between_members_as_percent_of_their_mean_size": 80.6}}}, {"quantity": "the adsorption energy, in eV", "methods_and_checks": ["Plane-wave PAW DFT on slabs in VASP 6.6.1, with no zero-point terms. A learned potential proposed the structures, r²SCAN+rVV10 converged them, and any other method is a single point on those. For five abstractions of H from silanes and germane by H or Br atoms in the gas, whose measured activation energies are 0.03 to 0.22 eV, r²SCAN+rVV10 and HSE06-D3(BJ) gave no barrier, and CCSD(T) on r²SCAN+rVV10's paths was 67% too low, so all missed our mark. The highest step of one atom's removal didn't predict the measured activation energies of eight whole etches of Si and SiO₂, and missed our mark. Three of those, all by halogens or their atoms, had a stage for which no path to a stable product was found, and the other five were off by 0.8 eV on average (about 80%). These checks, and any counts of repeated searches, are from calculations in our DFT code, another code. The quickest 26 of 28 steps that were searched afresh in both codes had the same sort of outcome, though in one a search found only a part of the path. Their r²SCAN+rVV10 barriers and other energies differed by a mean 0.018 eV (under 2%), and by at most 0.05 eV but for two reaction energies (0.13 and 0.28 eV), whose searches probably found different products. The other 2 weren't compared. RPBE has no dispersion term, so can put a state that dispersion binds, as it does a large adsorbed molecule, far too high. The methods' agreement is therefore also counted without it. A value “on a cluster” is a hybrid's on the slab, corrected to the named method on a cluster that is cut from it, and so isn't independent of that hybrid's."], "members": [{"member": "H₂F", "note": "Its own record lists a doubt.", "r²SCAN+rVV10": -0.06, "CCSD(T) on a cluster": 0.05, "HSE06-D3(BJ)": 0.01, "rev-vdW-DF2": -0.04, "RPBE": 0.08, "ωB97M-V on a cluster": 0.08}, {"member": "I₃", "note": "Its own record lists a doubt. One of its states has no gap, and so no true spin state.", "r²SCAN+rVV10": -0.09, "HSE06-D3(BJ)": -0.02, "rev-vdW-DF2": -0.09, "RPBE": 0.08, "ωB97M-V on a cluster": 0.04}], "agreement": {"margin": 0.03, "all methods but CCSD(T) on a cluster and RPBE and ωB97M-V on a cluster": {"on_each_member's_sign": {"agree": 0, "disagree": 0, "too_close_to_tell": 2}, "on_each_pair's_order": {"agree": 0, "disagree": 0, "too_close_to_tell": 1}}, "all methods": {"on_each_member's_sign": {"agree": 0, "disagree": 2}, "on_each_pair's_order": {"agree": 0, "disagree": 0, "too_close_to_tell": 1}}, "HSE06-D3(BJ) against r²SCAN+rVV10": {"on_each_member's_sign": {"agree": 0, "disagree": 0, "too_close_to_tell": 2}, "on_each_pair's_order": {"agree": 0, "disagree": 0, "too_close_to_tell": 1}, "mean_difference": 0.07, "mean_absolute_difference_as_percent_of_the_mean_size": 93.3, "mean_absolute_difference_in_changes_between_members_as_percent_of_their_mean_size": null}, "rev-vdW-DF2 against r²SCAN+rVV10": {"on_each_member's_sign": {"agree": 2, "disagree": 0}, "on_each_pair's_order": {"agree": 0, "disagree": 0, "too_close_to_tell": 1}, "mean_difference": 0.01, "mean_absolute_difference_as_percent_of_the_mean_size": 13.3, "mean_absolute_difference_in_changes_between_members_as_percent_of_their_mean_size": null}, "RPBE against r²SCAN+rVV10": {"on_each_member's_sign": {"agree": 0, "disagree": 2}, "on_each_pair's_order": {"agree": 0, "disagree": 0, "too_close_to_tell": 1}, "mean_difference": 0.155, "mean_absolute_difference_as_percent_of_the_mean_size": 206.7, "mean_absolute_difference_in_changes_between_members_as_percent_of_their_mean_size": null}, "ωB97M-V on a cluster against r²SCAN+rVV10": {"on_each_member's_sign": {"agree": 0, "disagree": 2}, "on_each_pair's_order": {"agree": 0, "disagree": 0, "too_close_to_tell": 1}, "mean_difference": 0.135, "mean_absolute_difference_as_percent_of_the_mean_size": 180.0, "mean_absolute_difference_in_changes_between_members_as_percent_of_their_mean_size": null}}}]}